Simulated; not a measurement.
{"formula": "TlYMgBr6", "space_group": "P-31c", "property": "effective masses", "method": {"name": "r²SCAN+rVV10 without spin–orbit coupling or phonons, as the bare bands' conductivity masses, averaged over each edge's carriers at 300 K", "program": "The DFT code and BoltzTraP2 26.3.1", "known_error": "Without spin–orbit coupling, masses in compounds of Tl, Pb, Bi, Po or At can be far off, and in our tests on two lead chalcogenides were about four times the measured ones or more."}, "notes": ["A carrier's mass is the harmonic mean over directions.", "The distance to the next band is the least at one k-point, among the states within 0.1 eV of the edge.", "Spin–orbit coupling on its heavy atoms can change the masses markedly.", "The remaining notes are on the crystal's structure and ground state.", "The gap of a halide in r²SCAN+rVV10 is typically 25 to 35% too narrow, by our tests.", "With spin–orbit coupling a gap in r²SCAN+rVV10 is usually too narrow, so it needn't be nearer the real one than the gap without."], "values": {"electron_mass_mₑ": 1.4, "electron_masses_by_direction_mₑ": {"in the ab plane": 1.2, "along c": 2.2}, "electron_density_of_states_mass_mₑ": 1.4, "effective_density_of_conduction_states_at_300_K_per_cm3": 4.3e+19, "conduction_bottom_at": "Γ", "distance_to_the_next_conduction_band_eV": 0.0, "hole_mass_mₑ": 0.9, "hole_masses_by_direction_mₑ": {"in the ab plane": 1.1, "along c": 0.67}, "hole_density_of_states_mass_mₑ": 0.87, "effective_density_of_valence_states_at_300_K_per_cm3": 2e+19, "valence_top_at": "Γ", "distance_to_the_next_valence_band_eV": 0.42}, "structure": {"cell": {"a": 7.089, "c": 13.919}, "sites": [["Tl", "2b", 0, 0, 0], ["Y", "2c", "1/3", "2/3", 0.25], ["Mg", "2d", "2/3", "1/3", 0.25], ["Br", "12i", 0.0122, 0.3797, 0.6365]], "relaxed_in": "r²SCAN+rVV10", "starting_structure": "a calculated one from the Alexandria database"}, "ground_state": {"method": "r²SCAN+rVV10", "program": "dft", "energy_above_hull_meV_per_atom": 35, "magnetic_order": "none"}, "run_times": {"this_property": ["r²SCAN+rVV10 single point with band energies, 6 runs (18 atoms, 32 k-points): from 8 s (bands at 17 k-points) to 43 s (bands at 320 k-points) on 16 vCPUs (Intel Xeon), summing to 2.4 min.", "BoltzTraP2, band interpolation and Boltzmann transport (18 atoms, 8 bands, 273 irreducible k-points): 7 s on 4 vCPUs (AMD EPYC).", "Together these used 39 vCPU-minutes."]}}